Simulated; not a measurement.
{"series": "A free film of wurtzite (P6₃mc) GaN with (10-10) faces, at its crystal's own lattice, bare", "what_changes": "the thickness", "about": "These values are gathered from the members' own records, and the series may have further members that aren't given here. A pair of members is compared in the methods that have both. The methods disagree on it if two put it in opposite orders, each by more than any stated margin, and it's otherwise too close to tell if one is within that margin. Signs are counted likewise. A percentage is null where the mean size is within the margin. Agreement between methods doesn't show that they're right.", "quantities": [{"quantity": "the mean surface energy of its two faces, in J/m²", "methods_and_checks": ["Single points, in VASP unless another code is named, on r²SCAN+rVV10 structures that the learned potential PET-MAD searched, at 0 K with static nuclei. One-shot HSE06 is HSE06's energy and levels on r²SCAN+rVV10's orbitals, without self-consistency. r²SCAN+rVV10's bare surface energies, as means over Wulff shapes, against 17 measured on oxides, nearly all by calorimetry on powders: 28% off on average (our mark is 25%), and 7 are too large in size; the changes between them are 79% off (mark 50%), and 37 of 49 go the right way. This missed our marks. The measurements disagree too: monoclinic ZrO2 has 3.45 J/m² by its heat of solution (Radha et al., 2009), and 1.93 by that of adsorbing water (Drazin and Castro, 2015). r²SCAN+rVV10's shifts of the outer atoms, against 18 from diffraction on TiO2, Al2O3, MgO and ZnO: 64% off on average (our mark is 40%), and 12 are too large in size; 16 of 18 have the right sign. This missed our marks. A search with twice the effort, from another seed, found a lower form, by over 0.02 J/m², in 0 of 40 bare films that keep their phase. The largest gain was 0.00 J/m², or 0% of their mean surface energy. The records give the forms so found, but a film with no such start may have missed as much."], "members": [{"member": "2 layers", "note": "It has left its phase, as it was cut."}, {"member": "3 layers", "r²SCAN+rVV10": 2.061, "r²SCAN": 1.846, "PBEsol": 1.742, "LDA": 1.887, "one-shot HSE06": 1.761, "HSE06": 1.756}, {"member": "4 layers", "r²SCAN+rVV10": 2.088, "r²SCAN": 1.87, "PBEsol": 1.766, "LDA": 1.912, "one-shot HSE06": 1.787, "HSE06": 1.782}, {"member": "5 layers", "r²SCAN+rVV10": 2.094, "r²SCAN": 1.875, "PBEsol": 1.771, "LDA": 1.915, "one-shot HSE06": 1.792}, {"member": "6 layers", "r²SCAN+rVV10": 2.096, "r²SCAN": 1.876, "PBEsol": 1.771, "LDA": 1.916, "one-shot HSE06": 1.791}, {"member": "7 layers", "r²SCAN+rVV10": 2.096, "r²SCAN": 1.877, "PBEsol": 1.771, "LDA": 1.911, "one-shot HSE06": 1.793}, {"member": "8 layers", "r²SCAN+rVV10": 2.096, "r²SCAN": 1.876, "PBEsol": 1.771, "LDA": 1.913, "one-shot HSE06": 1.791}], "agreement": {"margin": 0.02, "all methods": {"on_each_member's_sign": {"agree": 6, "disagree": 0}, "on_each_pair's_order": {"agree": 5, "disagree": 0, "too_close_to_tell": 10}}, "r²SCAN against r²SCAN+rVV10": {"on_each_member's_sign": {"agree": 6, "disagree": 0}, "on_each_pair's_order": {"agree": 5, "disagree": 0, "too_close_to_tell": 10}, "mean_difference": -0.219, "mean_absolute_difference_as_percent_of_the_mean_size": 10.5, "mean_absolute_difference_in_changes_between_members_as_percent_of_their_mean_size": null}, "PBEsol against r²SCAN+rVV10": {"on_each_member's_sign": {"agree": 6, "disagree": 0}, "on_each_pair's_order": {"agree": 5, "disagree": 0, "too_close_to_tell": 10}, "mean_difference": -0.323, "mean_absolute_difference_as_percent_of_the_mean_size": 15.5, "mean_absolute_difference_in_changes_between_members_as_percent_of_their_mean_size": null}, "LDA against r²SCAN+rVV10": {"on_each_member's_sign": {"agree": 6, "disagree": 0}, "on_each_pair's_order": {"agree": 5, "disagree": 0, "too_close_to_tell": 10}, "mean_difference": -0.18, "mean_absolute_difference_as_percent_of_the_mean_size": 8.6, "mean_absolute_difference_in_changes_between_members_as_percent_of_their_mean_size": null}, "one-shot HSE06 against r²SCAN+rVV10": {"on_each_member's_sign": {"agree": 6, "disagree": 0}, "on_each_pair's_order": {"agree": 5, "disagree": 0, "too_close_to_tell": 10}, "mean_difference": -0.303, "mean_absolute_difference_as_percent_of_the_mean_size": 14.5, "mean_absolute_difference_in_changes_between_members_as_percent_of_their_mean_size": null}, "HSE06 against r²SCAN+rVV10": {"on_each_member's_sign": {"agree": 2, "disagree": 0}, "on_each_pair's_order": {"agree": 1, "disagree": 0}, "mean_difference": -0.305, "mean_absolute_difference_as_percent_of_the_mean_size": 14.7, "mean_absolute_difference_in_changes_between_members_as_percent_of_their_mean_size": 3.7}}}, {"quantity": "the film's energy over the compound's usual crystal, in meV per cation", "methods_and_checks": ["Single points, in VASP unless another code is named, on r²SCAN+rVV10 structures that the learned potential PET-MAD searched, at 0 K with static nuclei. One-shot HSE06 is HSE06's energy and levels on r²SCAN+rVV10's orbitals, without self-consistency. r²SCAN+rVV10's bare surface energies, as means over Wulff shapes, against 17 measured on oxides, nearly all by calorimetry on powders: 28% off on average (our mark is 25%), and 7 are too large in size; the changes between them are 79% off (mark 50%), and 37 of 49 go the right way. This missed our marks. The measurements disagree too: monoclinic ZrO2 has 3.45 J/m² by its heat of solution (Radha et al., 2009), and 1.93 by that of adsorbing water (Drazin and Castro, 2015). r²SCAN+rVV10's shifts of the outer atoms, against 18 from diffraction on TiO2, Al2O3, MgO and ZnO: 64% off on average (our mark is 40%), and 12 are too large in size; 16 of 18 have the right sign. This missed our marks. A search with twice the effort, from another seed, found a lower form, by over 0.02 J/m², in 0 of 40 bare films that keep their phase. The largest gain was 0.00 J/m², or 0% of their mean surface energy. The records give the forms so found, but a film with no such start may have missed as much."], "members": [{"member": "2 layers", "note": "It has left its phase, as it was cut.", "r²SCAN+rVV10": 960.5, "r²SCAN": 851.8, "PBEsol": 799.3, "LDA": 858.5, "one-shot HSE06": 786.2, "HSE06": 784.4}, {"member": "3 layers", "r²SCAN+rVV10": 708.5, "r²SCAN": 634.6, "PBEsol": 599.0, "LDA": 648.6, "one-shot HSE06": 605.2, "HSE06": 603.5}, {"member": "4 layers", "r²SCAN+rVV10": 538.2, "r²SCAN": 482.0, "PBEsol": 455.4, "LDA": 492.9, "one-shot HSE06": 460.7, "HSE06": 459.5}, {"member": "5 layers", "r²SCAN+rVV10": 431.9, "r²SCAN": 386.7, "PBEsol": 365.2, "LDA": 395.0, "one-shot HSE06": 369.6}, {"member": "6 layers", "r²SCAN+rVV10": 360.2, "r²SCAN": 322.4, "PBEsol": 304.4, "LDA": 329.2, "one-shot HSE06": 307.9}, {"member": "7 layers", "r²SCAN+rVV10": 308.8, "r²SCAN": 276.5, "PBEsol": 261.0, "LDA": 281.5, "one-shot HSE06": 264.1}, {"member": "8 layers", "r²SCAN+rVV10": 270.1, "r²SCAN": 241.8, "PBEsol": 228.3, "LDA": 246.6, "one-shot HSE06": 230.9}], "agreement": {"margin": 3.0, "all methods": {"on_each_member's_sign": {"agree": 7, "disagree": 0}, "on_each_pair's_order": {"agree": 21, "disagree": 0}}, "r²SCAN against r²SCAN+rVV10": {"on_each_member's_sign": {"agree": 7, "disagree": 0}, "on_each_pair's_order": {"agree": 21, "disagree": 0}, "mean_difference": -54.6, "mean_absolute_difference_as_percent_of_the_mean_size": 10.7, "mean_absolute_difference_in_changes_between_members_as_percent_of_their_mean_size": 11.2}, "PBEsol against r²SCAN+rVV10": {"on_each_member's_sign": {"agree": 7, "disagree": 0}, "on_each_pair's_order": {"agree": 21, "disagree": 0}, "mean_difference": -80.8, "mean_absolute_difference_as_percent_of_the_mean_size": 15.8, "mean_absolute_difference_in_changes_between_members_as_percent_of_their_mean_size": 16.7}, "LDA against r²SCAN+rVV10": {"on_each_member's_sign": {"agree": 7, "disagree": 0}, "on_each_pair's_order": {"agree": 21, "disagree": 0}, "mean_difference": -46.6, "mean_absolute_difference_as_percent_of_the_mean_size": 9.1, "mean_absolute_difference_in_changes_between_members_as_percent_of_their_mean_size": 10.3}, "one-shot HSE06 against r²SCAN+rVV10": {"on_each_member's_sign": {"agree": 7, "disagree": 0}, "on_each_pair's_order": {"agree": 21, "disagree": 0}, "mean_difference": -79.1, "mean_absolute_difference_as_percent_of_the_mean_size": 15.5, "mean_absolute_difference_in_changes_between_members_as_percent_of_their_mean_size": 18.0}, "HSE06 against r²SCAN+rVV10": {"on_each_member's_sign": {"agree": 3, "disagree": 0}, "on_each_pair's_order": {"agree": 3, "disagree": 0}, "mean_difference": -120.0, "mean_absolute_difference_as_percent_of_the_mean_size": 16.3, "mean_absolute_difference_in_changes_between_members_as_percent_of_their_mean_size": 23.1}}}, {"quantity": "the film's gap, in eV", "methods_and_checks": ["Single points, in VASP unless another code is named, on r²SCAN+rVV10 structures that the learned potential PET-MAD searched, at 0 K with static nuclei. One-shot HSE06 is HSE06's energy and levels on r²SCAN+rVV10's orbitals, without self-consistency. The crystals' ionisation energies in HSE06, one-shot or self-consistent, against 9 from photoemission on oxides and GaN: 7% off on average (our mark is 10%), and 3 are too large in size; the changes between them are 71% off (mark 50%), and 24 of 27 go the right way. This missed our marks. A search with twice the effort, from another seed, found a lower form, by over 0.02 J/m², in 0 of 40 bare films that keep their phase. The largest gain was 0.00 J/m², or 0% of their mean surface energy. The records give the forms so found, but a film with no such start may have missed as much. One-shot gaps are wider than self-consistent ones by 10% in TiO2, 32% in CeO2, and within 5% of them in our other compounds that had both."], "members": [{"member": "2 layers", "note": "It has left its phase, as it was cut.", "r²SCAN+rVV10": 2.53, "one-shot HSE06": 3.4, "HSE06": 3.39}, {"member": "3 layers", "r²SCAN+rVV10": 1.92, "one-shot HSE06": 2.8, "HSE06": 2.77}, {"member": "4 layers", "r²SCAN+rVV10": 1.9, "one-shot HSE06": 2.79, "HSE06": 2.77}, {"member": "5 layers", "r²SCAN+rVV10": 1.94, "one-shot HSE06": 2.83}, {"member": "6 layers", "r²SCAN+rVV10": 1.97, "one-shot HSE06": 2.86}, {"member": "7 layers", "r²SCAN+rVV10": 2.0, "one-shot HSE06": 2.9}, {"member": "8 layers", "r²SCAN+rVV10": 2.01, "one-shot HSE06": 2.91}], "agreement": {"margin": 0.05, "all methods": {"on_each_member's_sign": {"agree": 7, "disagree": 0}, "on_each_pair's_order": {"agree": 13, "disagree": 0, "too_close_to_tell": 8}}, "one-shot HSE06 against r²SCAN+rVV10": {"on_each_member's_sign": {"agree": 7, "disagree": 0}, "on_each_pair's_order": {"agree": 13, "disagree": 0, "too_close_to_tell": 8}, "mean_difference": 0.889, "mean_absolute_difference_as_percent_of_the_mean_size": 43.6, "mean_absolute_difference_in_changes_between_members_as_percent_of_their_mean_size": 6.1}, "HSE06 against r²SCAN+rVV10": {"on_each_member's_sign": {"agree": 3, "disagree": 0}, "on_each_pair's_order": {"agree": 2, "disagree": 0, "too_close_to_tell": 1}, "mean_difference": 0.86, "mean_absolute_difference_as_percent_of_the_mean_size": 40.6, "mean_absolute_difference_in_changes_between_members_as_percent_of_their_mean_size": 3.2}}}, {"quantity": "the crystal's ionisation energy through the film's faces, as their mean, in eV", "methods_and_checks": ["Single points, in VASP unless another code is named, on r²SCAN+rVV10 structures that the learned potential PET-MAD searched, at 0 K with static nuclei. One-shot HSE06 is HSE06's energy and levels on r²SCAN+rVV10's orbitals, without self-consistency. The crystals' ionisation energies in HSE06, one-shot or self-consistent, against 9 from photoemission on oxides and GaN: 7% off on average (our mark is 10%), and 3 are too large in size; the changes between them are 71% off (mark 50%), and 24 of 27 go the right way. This missed our marks. A search with twice the effort, from another seed, found a lower form, by over 0.02 J/m², in 0 of 40 bare films that keep their phase. The largest gain was 0.00 J/m², or 0% of their mean surface energy. The records give the forms so found, but a film with no such start may have missed as much. One-shot gaps are wider than self-consistent ones by 10% in TiO2, 32% in CeO2, and within 5% of them in our other compounds that had both."], "members": [{"member": "2 layers", "note": "It has left its phase, as it was cut."}, {"member": "3 layers", "r²SCAN+rVV10": 6.12, "one-shot HSE06": 6.67, "HSE06": 6.51}, {"member": "4 layers", "r²SCAN+rVV10": 6.09, "one-shot HSE06": 6.64, "HSE06": 6.48}, {"member": "5 layers", "r²SCAN+rVV10": 6.06, "one-shot HSE06": 6.61}, {"member": "6 layers", "r²SCAN+rVV10": 6.05, "one-shot HSE06": 6.6}, {"member": "7 layers", "r²SCAN+rVV10": 6.05, "one-shot HSE06": 6.59}, {"member": "8 layers", "r²SCAN+rVV10": 6.05, "one-shot HSE06": 6.6}], "agreement": {"margin": 0.05, "all methods": {"on_each_member's_sign": {"agree": 6, "disagree": 0}, "on_each_pair's_order": {"agree": 4, "disagree": 0, "too_close_to_tell": 11}}, "one-shot HSE06 against r²SCAN+rVV10": {"on_each_member's_sign": {"agree": 6, "disagree": 0}, "on_each_pair's_order": {"agree": 4, "disagree": 0, "too_close_to_tell": 11}, "mean_difference": 0.548, "mean_absolute_difference_as_percent_of_the_mean_size": 9.0, "mean_absolute_difference_in_changes_between_members_as_percent_of_their_mean_size": null}, "HSE06 against r²SCAN+rVV10": {"on_each_member's_sign": {"agree": 2, "disagree": 0}, "on_each_pair's_order": {"agree": 0, "disagree": 0, "too_close_to_tell": 1}, "mean_difference": 0.39, "mean_absolute_difference_as_percent_of_the_mean_size": 6.4, "mean_absolute_difference_in_changes_between_members_as_percent_of_their_mean_size": null}}}, {"quantity": "the mean surface stress, in N/m", "methods_and_checks": ["Single points, in VASP unless another code is named, on r²SCAN+rVV10 structures that the learned potential PET-MAD searched, at 0 K with static nuclei. One-shot HSE06 is HSE06's energy and levels on r²SCAN+rVV10's orbitals, without self-consistency. It hasn't been checked against measurements. A search with twice the effort, from another seed, found a lower form, by over 0.02 J/m², in 0 of 40 bare films that keep their phase. The largest gain was 0.00 J/m², or 0% of their mean surface energy. The records give the forms so found, but a film with no such start may have missed as much."], "members": [{"member": "2 layers", "note": "It has left its phase, as it was cut."}, {"member": "3 layers", "r²SCAN+rVV10": -1.62}, {"member": "4 layers", "r²SCAN+rVV10": -1.54}, {"member": "5 layers", "r²SCAN+rVV10": -1.56}, {"member": "6 layers", "r²SCAN+rVV10": -1.56}, {"member": "7 layers", "r²SCAN+rVV10": -1.67}, {"member": "8 layers", "r²SCAN+rVV10": -1.59}]}, {"quantity": "the polar shift in the film's middle, as a percentage of the crystal's", "methods_and_checks": ["Single points, in VASP unless another code is named, on r²SCAN+rVV10 structures that the learned potential PET-MAD searched, at 0 K with static nuclei. One-shot HSE06 is HSE06's energy and levels on r²SCAN+rVV10's orbitals, without self-consistency. It hasn't been checked against measurements. A search with twice the effort, from another seed, found a lower form, by over 0.02 J/m², in 0 of 40 bare films that keep their phase. The largest gain was 0.00 J/m², or 0% of their mean surface energy. The records give the forms so found, but a film with no such start may have missed as much."], "members": [{"member": "2 layers", "note": "It has left its phase, as it was cut."}, {"member": "3 layers", "r²SCAN+rVV10": 102.0}, {"member": "4 layers", "r²SCAN+rVV10": 101.0}, {"member": "5 layers", "r²SCAN+rVV10": 100.0}, {"member": "6 layers", "r²SCAN+rVV10": 100.0}, {"member": "7 layers", "r²SCAN+rVV10": 100.0}, {"member": "8 layers", "r²SCAN+rVV10": 100.0}]}]}